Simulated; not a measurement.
{"formula": "LaPd2Au2Zn", "space_group": "Cmmm", "property": "Mössbauer parameters", "of": {"nucleus": "197Au"}, "method": {"name": "r²SCAN", "program": "dft", "known_error": "Those of linear gold(I) were 11 to 38% too small, and those of square-planar gold(III) up to 1.9 mm/s off, most of all where the measured one is near zero."}, "notes": ["Spin–orbit coupling is left out, which can move the gradients at and beside Au. In our tests it moved some heavy elements' by next to nothing, and Bi's in Bi₂Se₃ by over half.", "The line was fitted to shifts from −1.47 to +2.45 mm/s, so one outside that range may be further off."], "values": {"sites": {"Au": {"isomer_shift_mm_per_s": null, "quadrupole_splitting_mm_per_s": -2.65, "Vzz_1e21_V_per_m2": -24.9, "asymmetry": 0.11, "Vzz_axis": "along c"}}}, "structure": {"cell": {"a": 5.653, "b": 9.094, "c": 4.477}, "sites": [["La", "2a", 0, 0, 0], ["Pd", "4f", 0.25, 0.25, 0.5], ["Au", "4i", 0, 0.3395, 0], ["Zn", "2c", 0.5, 0, 0.5]], "relaxed_in": "r²SCAN", "starting_structure": "a calculated one from the Open Quantum Materials Database"}, "ground_state": {"method": "r²SCAN", "program": "dft", "energy_above_hull_meV_per_atom": 52, "magnetic_order": "none"}, "notes_on_the_results": {"notes": ["The parameters are for atoms at rest. Velocities are for the γ ray of 77.3 keV. The splitting has the sign of eQVzz, for the ground level's tabulated quadrupole moment Q of +547 mb (Stone, IAEA, INDC(NDS)-0833, 2021).", "At Au the isomer shift comes out as +4.01 mm/s.", "By Löwdin's projections in the DFT code, Au's d orbitals hold 9.65 electrons, and dxy + dx²−y² − (dxz + dyz)/2 − dz² is 0.00, with z along the axis of Vzz. These counts move charge from anions to cations, so they compare only between sites with like neighbours, and to about 0.03 electron. A positive imbalance makes Vzz more positive, but uneven p orbitals, which aren't counted, often outweigh it.", "The isomer shift is against a source in Pt, from the density at the nucleus by a straight line that is fitted to the measured shifts of 12 sites. It misses those by nearly a fifth of their range, so the shift isn't given as a value."]}, "run_times": {"this_property": ["r²SCAN single point with electric field gradients (6 atoms, 3,402 k-points): 92 s on 4 vCPUs (Intel Xeon).", "r²SCAN single point with electric field gradients on a coarser k-mesh as a check (6 atoms, 1,728 k-points): 79 s on 4 vCPUs (Intel Xeon).", "r²SCAN single point (6 atoms, 756 k-points): 34 s on 4 vCPUs (AMD EPYC).", "Together these used 14 vCPU-minutes."]}}